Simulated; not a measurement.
{"formula": "SrS2", "space_group": "I4/mcm", "property": "electric field gradients and quadrupole couplings", "method": {"name": "r²SCAN", "program": "our DFT code", "known_error": "In our tests on 74 crystals, 83 quadrupole couplings of various elements lay typically 10% from the measured ones, and within 25% four times in five, though small ones can be far off."}, "notes": ["The gradients are for atoms at rest. Vzz is the tensor's principal value of largest size. A coupling is the size of eQVzz/h, for the isotope's tabulated quadrupole moment Q (Stone, IAEA, INDC(NDS)-0833, 2021).", "The remaining notes are on the crystal's structure and ground state.", "The measured crystal that matches it was made under high pressure, and may be only metastable at normal pressure.", "The gap in r²SCAN is typically 20 to 30% too narrow, by our tests."], "caution": "The crystal's structure or ground state is in some doubt; see the notes after the results.", "values": {"sites": {"Sr": {"Vzz_1e21_V_per_m2": -0.46, "asymmetry": 0.0, "isotope": "87Sr", "quadrupole_coupling_size_MHz": 3.36, "highest_NQR_line_MHz": 0.56}, "S": {"Vzz_1e21_V_per_m2": 26.6, "asymmetry": 0.01, "Vzz_axis": "at right angles to c (towards a neighbouring S)", "isotope": "33S", "quadrupole_coupling_size_MHz": 44.7, "highest_NQR_line_MHz": 22.3}}}, "structure": {"cell": {"a": 6.128, "c": 7.682}, "sites": [["Sr", "4a", 0, 0, 0.25], ["S", "8h", 0.1219, 0.6219, 0]], "relaxed_in": "r²SCAN", "starting_structure": "a measured one from the Crystallography Open Database"}, "ground_state": {"method": "r²SCAN", "program": "our DFT code", "energy_above_hull_meV_per_atom": 22, "magnetic_order": "none"}, "notes_on_the_results": {"notes": ["By Löwdin's projections, S's p orbital along the axis of Vzz holds 1.04 electrons, and the two across it 1.73 each on average. These counts move charge from anions to cations, so they compare only between sites with like neighbours, and to about 0.03 electron. They can explain a change of tens of percent in a gradient, but no smaller one.", "The remaining notes are on the crystal's structure and ground state.", "Only estimates put some other structures of this formula higher, so one may still be lower. They rest partly on a stored DFT result in ABINIT's r²SCAN, shifted by a fit to the scale of our DFT code's r²SCAN, and partly on a structure that a learned potential relaxed, and DFT didn't."]}, "run_times": {"this_property": ["Our DFT code, r²SCAN single point with electric field gradients (6 atoms, 7×7×7 k-mesh): 2 s on 4 vCPUs (AMD EPYC).", "Our DFT code, r²SCAN single point (6 atoms, 7×7×7 k-mesh): 3 s on 4 vCPUs (AMD EPYC).", "Together these used 20 vCPU-seconds."]}}